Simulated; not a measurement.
{"formula": "Cs2SnW3O12", "space_group": "C2", "property": "refractive index and optical absorption", "method": {"name": "r²SCAN by independent particles, moved to HSE06's gap, without excitons, local fields, phonons or spin–orbit coupling", "program": "dft", "known_error": "In our tests on 54 crystals with direct gaps over 1.2 eV, it missed the refractive index measured below the gap by 3% on average, while Abbe numbers were about a quarter too high, and absorption near the edge was often only half the measured."}, "notes": ["If p, d or f levels of W form a band edge, spin–orbit coupling mixes them, which can brighten a weak or forbidden transition, though not one that parity forbids, and can shrink the spread between polarisations.", "The onsets share the error of HSE06's gap. In our tests on 35 oxides of early transition metals to which it gave over 4 eV, HSE06's gap was always wider than the measured one, mostly an edge of absorption, by 1.0 eV on average.", "Coordinates of k are in the reciprocal axes of the conventional cell.", "The remaining notes are on the crystal's structure and ground state.", "In a wide-gap oxide of Ti, V, Nb, Ta, Mo or W, the gap in r²SCAN is typically 0 to 15% below the measured edge of absorption, by our tests."], "caution": "Some of these results are doubtful; see the notes after them.", "values": {"refractive_index_at_long_wavelengths": 2.03, "electronic_permittivity": 4.1, "refractive_index_at_589_nm": 2.08, "refractive_index_at_589_nm_by_polarisation": {"along b": 2.04, "at 51° from c": 2.09, "at 17° from a": 2.12}, "birefringence_at_long_wavelengths": 0.071, "birefringence_at_589_nm": 0.078, "abbe_number": 25, "onset_of_direct_absorption_at_1_per_μm_eV": 4.6, "onset_above_band_gap_eV": 0.19, "onset_of_direct_absorption_at_10_per_μm_eV": 5.1, "direct_absorption_at_589_nm_per_μm": 0, "efficiency_of_an_ideal_solar_cell_0.5_μm_thick_by_direct_absorption_percent": 0.0}, "structure": {"cell": {"a": 12.555, "b": 7.444, "c": 7.297, "beta": 124.13}, "sites": [["Cs", "4c", 0.1284, 0, 0.3763], ["Sn", "2a", 0, 0.5286, 0], ["W", "2b", 0, 0.4844, 0.5], ["W", "4c", 0.2472, 0.7406, 0.9793], ["O", "4c", 0.0649, 0.5272, 0.3275], ["O", "4c", 0.1227, 0.3275, 0.6896], ["O", "4c", 0.1278, 0.6959, 0.6902], ["O", "4c", 0.1299, 0.3316, 0.0629], ["O", "4c", 0.1326, 0.7226, 0.0663], ["O", "4c", 0.1896, 0.0164, 0.9412]], "relaxed_in": "r²SCAN", "starting_structure": "a guess, made by putting other elements into another crystal's structure, and relaxing or resizing it with learned potentials"}, "ground_state": {"method": "r²SCAN", "program": "dft", "energy_above_hull_meV_per_atom": 0, "magnetic_order": "none"}, "notes_on_the_results": {"notes": ["Every transition is moved up by 1.03 eV, which makes the least direct gap 4.46 eV, as in HSE06. The band gap in HSE06 is 4.41 eV, and without phonons nothing is absorbed between the two.", "The transition across r²SCAN's least direct gap, at the zone-boundary point k = (1, 0, 0), is forbidden or nearly so: its Kane energy 2|p|²/m is under 0.01 eV. The first transition at that point whose mean Kane energy is 1 eV or more lies 0.78 eV higher.", "Some polarisation reaches 1 per μm at 4.56 eV, and at 4.73 eV all of them do, a spread of 0.17 eV. The first polarisation lies at 48° from c and the last at 22° from a, 81° apart.", "Up to 11 eV, the mean ε₂, smoothed by 0.1 eV, has a peak of 9.1 at 6.1 eV.", "Spin–orbit coupling, which is left out, narrows the least direct gap by 0.09 eV, and may move the onsets by as much."]}, "run_times": {"this_property": ["HSE06 single point with band energies (18 atoms, 3×3×3 k-mesh, bands at 8 k-points): 31 s on 16 vCPUs (Intel Xeon).", "r²SCAN single point with independent-particle optics (18 atoms, 4×4×4 k-mesh, 147 bands, k·p interpolation between the k-points): 1.9 min on 4 vCPUs (Intel Xeon).", "r²SCAN single point with independent-particle optics (18 atoms, 4×4×4 k-mesh, 1 k-point for the optics, 45 empty bands): 55 s on 4 vCPUs (Intel Xeon).", "Together these used 19 vCPU-minutes."]}}